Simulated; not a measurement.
{"formula": "Co2Ni3Cu", "space_group": "P4/mmm", "property": "surface energy and work function", "of": {"face": "(1 0 0)", "terminations": ["Co2Cu, with 3 Ni at 1.23 Å beneath it as cut", "3 Ni, with Co2Cu at 1.23 Å beneath it as cut"]}, "method": {"name": "r²SCAN on a slab", "program": "dft", "known_error": "In our r²SCAN tests on four faces of Fe and Ni, work functions were 0.25 to 1.0 eV too low, and Fe's mean surface energy matched measurement; other magnets' are untested."}, "notes": ["The slab was started in the crystal's magnetic order, and no other was tried at the face.", "The surface stress is rough: in our test on one face of a metal, it went from 0.8 to 1.9 N/m with the mesh and the thickness.", "The moments are sizes, for each element's outermost atoms, however deep those lie. Each is within a sphere whose radius is about 0.4 of its atom's shortest bond, so a change in that bond at the face changes the value by that alone.", "The slab's two sides differ, so its energy and stress are their means, and any pair of numbers is in the order of the terminations.", "The slab is bare and stoichiometric. A learned potential (PET-OMat) chose its cut and starting positions, from which r²SCAN relaxed it, with its middle held. A reconstruction may have been missed, and no other thickness was tried.", "The remaining notes are on the crystal's structure and ground state.", "r²SCAN puts the magnetic metals Cr, Fe and Co too low in energy beside many of their compounds, so one that has been made can seem unstable, most of all where that element is among its competing phases.", "r²SCAN can give a metal moments that are too large, or that the real one lacks, and can choose the wrong order."], "values": {"mean_surface_energy_J_per_m2": 2.44, "work_function_eV": [4.44, 4.24], "mean_tensile_surface_stress_averaged_over_directions_N_per_m": 1.5, "outer_atoms_move_out_from_slab_middle_A": [{"Co": -0.14, "Cu": 0.0}, {"Ni": -0.11}], "moment_within_spheres_of_topmost_atoms_μB": [{"Co": 2.11, "Ni": 0.71}, {"Co": 2.01, "Ni": 0.84}], "their_moment_within_spheres_in_the_crystal_μB": [{"Co": 2.0, "Ni": 0.7}, {"Co": 2.0, "Ni": 0.7}]}, "structure": {"cell": {"a": 2.462, "c": 10.606}, "sites": [["Co", "2g", 0, 0, 0.1678], ["Ni", "1c", 0.5, 0.5, 0], ["Ni", "2h", 0.5, 0.5, 0.3295], ["Cu", "1b", 0, 0, 0.5]], "relaxed_in": "r²SCAN", "starting_structure": "a calculated one from the Alexandria database", "slab": {"atoms": 30, "thickness_A": 12.3, "surface_cell": {"a": 2.46, "b": 10.61, "gamma": 90.0}}}, "ground_state": {"method": "r²SCAN", "program": "dft", "energy_above_hull_meV_per_atom": 30, "magnetic_order": "ferromagnetic"}, "notes_on_the_results": {"notes": ["The cut breaks 30.6 Co–Ni (2.44 to 2.49 Å), 15.3 Ni–Cu (2.51 Å), 11.5 Ni–Ni (2.46 Å), 7.7 Co–Co (2.46 Å) and 3.8 Cu–Cu (2.46 Å) bonds per nm², for the two new faces together.", "Another cut of this face gives 2.46 J/m²."]}, "run_times": {"this_property": ["The learned potential PET-OMat, first guess at the structure, which DFT may not use (6 atoms): 7 s on 4 vCPUs (AMD EPYC).", "The learned potential PET-OMat, screening and relaxations of candidate slabs, 3 runs (at most 96 atoms): from 32 s (1 face) to 93 s (14 faces) on 16 vCPUs (Intel Xeon), summing to 2.8 min.", "r²SCAN relaxation in a fixed cell (6 atoms, 225 k-points, spin-polarised, cell with vacuum, 4 steps): 17 s on 4 vCPUs (AMD EPYC).", "r²SCAN relaxation in a fixed cell, 4 runs (spin-polarised, cell with vacuum, 4 steps): from 98 s (30 atoms, 60 k-points) to 4.5 min (60 atoms, 30 k-points) on 16 vCPUs, summing to 13 min.", "r²SCAN single point (6 atoms, 484 k-points, spin-polarised, cell with vacuum): 22 s on 4 vCPUs (AMD EPYC).", "r²SCAN single point, 8 runs (spin-polarised): from 30 s (6 atoms, 3,388 k-points) to 5.8 min (60 atoms, 66 k-points, cell with vacuum) on 16 vCPUs, summing to 14 min.", "Together these used 8.0 vCPU-hours.", "These runs were for 5 cuts of its faces together."]}}